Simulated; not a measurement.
{"fragment": "CH2NC", "formula": "C2H2N", "face": "RuAl(110)", "about": "Part of a network of reactions for the thermal atomic layer deposition of RuAl on itself. The slab was cut from the crystal at rev-vdW-DF2's lattice (a = 2.993 Å), and is 6.3 Å thick, with its lowest 50% of atoms held and Al and Ru outermost. In rev-vdW-DF2 its surface energy is 42% above that of the lowest face that was tried, (100), at chemical potentials midway between those of the film's equilibria with its two neighbouring solids. In rev-vdW-DF2's tests of this slab with Cl, CO and an adatom, a finer k-mesh than the energies' moved an energy of adsorption by up to 0.007 eV (0.4%), a wider cell (where the site was the same) by 0.01 eV (0.6%), and more held layers by 0.05 eV (2.7%), where the percentages are of those energies' mean size. The clean slab has no moment in rev-vdW-DF2, but r²SCAN+rVV10 has a magnetic state that is 1 meV an atom lower, which isn't used.", "method": "Plane-wave PAW DFT. rev-vdW-DF2 made the structures and vibrations, from starts that learned potentials proposed, and r²SCAN+rVV10, optB88-vdW and RPBE are single points on those structures. optB88-vdW is close kin to rev-vdW-DF2, so their agreement shows little, and RPBE has no dispersion, so it binds large fragments too weakly. A star marks what is adsorbed. Each fragment is alone in its cell on a clean face, where a film that grows is crowded and rough. Energies are electronic, with no zero-point energy unless they say so. The slab is Al32Ru32, with its lowest 32 atoms held, in a cell of 1.01 nm² by 25 Å, with a dipole correction. Its k-mesh is 2×2 shifted for structures and 3×3 for energies, which are extrapolated from a Gaussian smearing of 0.2 eV. Each energy had a search for lower electronic states. rev-vdW-DF2's also tested for a magnet, and the other methods have spin only where it found one. Free molecules and solids were relaxed in rev-vdW-DF2 too, in cells and meshes of their own, and each method has one cutoff for them and the slab. Atoms count as bonded within 1.22 times the sum of their covalent radii plus 0.1 Å, and hollows of different stacking aren't told apart. Wavenumbers are with the slab held still, so by the reduced mass the stretch of a bond to one of its atoms is too low, by up to about half where that atom is much the lighter.", "search": "The learned potential PET-MAD relaxed 112 starts, which were made by docking it at random sites. It then tried 64 changes to the lowest. Another learned potential relaxed 144 more starts. DFT relaxed 5 of the proposed structures.", "known_errors": ["Against 9 binding energies of H, O and small molecules on Ru, Rh and Ir, derived from measurements, the mean absolute error was 0.33 eV (29% of the mean size) in rev-vdW-DF2, 0.49 (43%) in r²SCAN+rVV10, 0.33 (29%) in optB88-vdW and 0.29 (25%) in RPBE. In rev-vdW-DF2, all of them were too strong. RPBE's error is mostly that of NH₃ and two alkanes, which it binds too weakly or not at all. In rev-vdW-DF2, 7 differences between them of over 0.2 eV (0.61 on average) were 25% off, and 100% had the right sign. So rev-vdW-DF2 missed our pass mark (0.2 eV and 25%, with differences under 50% off and 85% right in sign). Trends between faces are barely tested. No measured case had a halogen, a precursor or a large ligand, or was on Mo or a compound.", "A random 75 early fragments were searched again, about three times as hard and from another seed. In rev-vdW-DF2 that found a state over 0.1 eV lower (3% of a mean formation energy) in 6 of them, by at most 0.8 eV. The larger ones among them had had about 50 to 65 starts on PET-MAD, where later ones have 112."], "first_starts_that_became_something_else_on_PET-MAD": {"cyclo[CCH2N]*": 1, "CCH2N*": 1}, "formation_energy_eV": {"reaction": "2 CH4(g) + NH3(g) → CH2NC* + 4.5 H2(g)", "rev-vdW-DF2": 2.81, "r²SCAN+rVV10": 3.15, "optB88-vdW": 2.79, "RPBE": 3.55, "range": "0.76 eV, 25% of their mean size (0.36 eV without RPBE)", "signs": "agree"}, "in_rev-vdW-DF2": {"bonded": "C to 2 Al and 2 Ru", "bonds_to_the_slab_Å": {"C1–Ru(s)": [1.98, 1.98], "C1–Al(s)": [2.54, 2.55]}, "own_bonds_Å": {"C1–N2": 1.31, "N2–C3": 1.28, "C3–H4": 1.09, "C3–H5": 1.1}, "bader_charge_e": -0.54, "bader_charges_e": {"C1": -0.03, "N2": -1.28, "C3": 0.66, "H4": 0.06, "H5": 0.05}, "work_function_eV": {"clean": 4.91, "with_it": 4.41}, "d_band_centre_of_the_bonded_atoms_when_clean_eV": -0.83, "largest_move_of_a_slab_atom_Å": 0.09, "wavenumbers_cm-1": "51 80 139 214 307 436 446 682 927 1128 1160 1465 1616 2943 3088", "poses_and_their_eV_above_it_on_the_structures_mesh": [["C to 2 Al and 2 Ru", 0.0], ["C to 2 Ru; N to 1 Ru; C to 1 Ru", 0.06], ["C to 1 Al and 2 Ru; N to 1 Al and 1 Ru; C to 1 Al and 1 Ru", 0.26], ["C to 2 Al and 1 Ru; C to 1 Ru", 0.31], ["C to 1 Al and 2 Ru; N to 1 Al; C to 1 Ru", 0.38]], "structure_Å": "C1 0.00 0.00 1.33; N2 -0.07 0.05 2.64; C3 0.62 -0.44 3.60; H4 0.33 -0.23 4.63; H5 1.50 -1.07 3.41; Al(s) -1.76 1.24 -0.01; Al(s) 1.76 -1.25 -0.02; Ru(s) -0.87 -1.23 0.06; Ru(s) 0.87 1.23 0.06"}, "run_times": ["a search for a fragment's poses with the learned potential PET-MAD (69 atoms): 456 s on 16 vCPUs (Intel Xeon).", "relaxations with a learned potential, and not DFT (69 atoms): 12 s on one shared H100.", "rev-vdW-DF2 relaxation of a slab, 6 runs (64 to 69 atoms): 22 to 131 s each on 16 vCPUs (AMD EPYC, Intel Xeon).", "rev-vdW-DF2 single point on a slab, with a search for lower electronic states, 4 runs (64 to 69 atoms): 15 to 615 s each on 16 vCPUs (AMD EPYC, Intel Xeon).", "r²SCAN+rVV10 single point on a slab, with a search for lower electronic states, 2 runs (64 to 69 atoms): 185 to 202 s each on 16 vCPUs (Intel Xeon).", "optB88-vdW single point on a slab, with a search for lower electronic states, 2 runs (64 to 69 atoms): 29 to 33 s each on 16 vCPUs (AMD EPYC).", "RPBE single point on a slab, with a search for lower electronic states, 2 runs (64 to 69 atoms): 24 to 41 s each on 16 vCPUs (AMD EPYC, Intel Xeon).", "rev-vdW-DF2 force constants of an adsorbate by finite differences in the DFT code (69 atoms): 958 s on 16 vCPUs (Intel Xeon)."]}